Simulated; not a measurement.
{"formula": "HfAg2", "space_group": "I4/mmm", "property": "optical response and colour of a metal", "method": {"name": "r²SCAN", "program": "dft", "known_error": "In our tests on 21 metals, its reflectance near 633 nm missed the measured one by 4 percentage points in the median, but by 19 to 28 in copper, TiN and AuAl₂, and in an earlier test by 38 in VN."}, "notes": ["The spectrum is that of independent particles, without local fields or spin–orbit coupling. The free electrons' damping isn't calculated, but taken as 0.1 eV. The transitions between bands are smeared by 0.1 eV, and their lifetimes, which would smooth peaks and dips, are left out.", "A reflectance is a flat surface's at normal incidence, and the colour is that of its mirror reflection in daylight. They and ε are means over polarisations. The film is free-standing and has that mean ε, and the sunlight is AM1.5G. The sphere is far smaller than the wavelength, and a value for a range is a mean over photon energy.", "r²SCAN puts the filled d bands of Ag too high, so any transitions from them begin too low, in a true metal by some tenths of an eV. These are the figures of the magnetic order that is given, and can change much with that order. The plasma energy and colour can be far off if the moments are false.", "The lowest plasmon is taken as the first energy at which ε₁ rises through zero with an ε₂ under 2, or under 5 if that zero is sharp. The strongest peak of energy loss can lie far higher. Over 8 eV ε₁ often grazes zero, so the plasmon can be many eV wide, and another zero could have counted. Its energy hasn't been tested against measurement."], "caution": "The crystal's structure or ground state is in some doubt; see the notes after the results.", "structure": {"cell": {"a": 3.507, "c": 8.98}, "sites": [["Hf", "2a", 0, 0, 0], ["Ag", "4e", 0, 0, 0.3287]], "relaxed_in": "r²SCAN", "starting_structure": "a calculated one from the Alexandria database"}, "values": {"unscreened_plasma_energy_of_free_electrons_eV": 3.61, "least_unscreened_plasma_energy_over_polarisations_eV": 3.21, "polarisation_of_plasmon_and_onset": "across c", "lowest_plasmon_eV": 11.21, "interband_onset_eV": null, "reflectance_percent": {"450 nm": 51, "550 nm": 53, "633 nm": 53, "650 nm": 53}, "permittivity_at_633_nm": {"ε1": 3.5, "ε2": 23}, "interband_ε2": {"0.5 eV": 15, "0.75 eV": 23, "1 eV": 28, "1.25 eV": 22, "1.5 eV": 20, "2 eV": 23, "3 eV": 10, "5 eV": 9.3}, "colour_CIELAB": {"L*": 78, "a*": 0, "b*": 2, "C*": 2}, "sunlight_absorbed_by_an_opaque_piece_percent": 48, "daylight_through_a_10_nm_film_percent": 22, "width_of_hyperbolic_range_eV": 0.0, "absorption_of_a_small_sphere_in_water_um2_per_um3": {"400 to 700 nm": 16, "700 to 1350 nm": 5.1}, "mean_interband_ε2_from_800_to_2500_nm": 23}, "ground_state": {"method": "r²SCAN", "program": "dft", "energy_above_hull_meV_per_atom": 87, "magnetic_order": "ferromagnetic", "kind_of_order_is_decided_in_this_method": false}, "notes_on_the_results": {"notes": ["The free electrons' plasma energy is 3.61 eV (3.8 across c and 3.2 along c). The plasmon is given for light polarised across c, where the crystal conducts best. That polarisation's ε₁ first rises through zero at 0.70 eV, but with an ε₂ of 23 that is too damped to count as a plasmon. The lowest zero that is sharp, or has little loss, is the plasmon at 11.21 eV.", "Up to 8 eV, the mean ε₂ of the transitions between bands has local peaks of 28 at 1.0 eV, 24 at 1.8 eV and 9.9 at 4.7 eV. For light polarised across c, the ε₂ of the transitions between bands is already over 1 at 0.3 eV, the lowest energy that is looked at, so no onset is given. A clear window, in which it stays under 1 just above the plasmon, is looked for only where the plasmon lies under 5 eV.", "At 633 nm, depending on the polarisation, it reflects 51% across c and 59% along c, a contrast of 8 points.", "The absorption of a small sphere of it in water has no strong, clear peak between 0.5 and 5 eV, but rises to 50 μm² per μm³ by 5 eV. The sphere's plasmon needs ε₁ near −3.5 and a small ε₂.", "From 2.10 eV to 3.79 eV, ε₁ is negative for one polarisation and positive for another, and that is the widest of several such stretches. But to count as hyperbolic it has to be larger in size than ε₂ in both, and no such range is 0.05 eV wide. Within that stretch it comes nearest at 3.60 eV, where ε is 2.6 + 10i across c and −1.8 + 5.8i along c.", "The remaining notes are on the crystal's structure and ground state.", "The magnetic order is undecided, since the lowest states are too close to rank with confidence. DFT often gives a metal weak moments that the real one lacks, so this one's may not be real."]}, "run_times": {"this_property": ["r²SCAN single point with independent-particle optics (3 atoms, 4,000 k-points, 55 bands, k·p interpolation between the k-points, spin-polarised): 2.6 min on 4 vCPUs (Intel Xeon)."]}}